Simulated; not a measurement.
{"formula": "AgNiS4", "space_group": "P2/c", "property": "plasma frequency and Fermi velocity", "method": {"name": "r²SCAN", "program": "The DFT code and BoltzTraP2 26.3.1", "known_error": "In our tests on 28 metals, its plasma frequencies missed the measured ones by 13% in the median and were mostly too high, most of all in the magnets Fe and FeSn, at 1.7 and 2.6 times the measured."}, "notes": ["BoltzTraP2 interpolated the bands from 710 irreducible k-points. The sums over the Fermi surface are at 300 K, without spin–orbit coupling. The plasma frequency is Drude's, unscreened. All electrons are taken to have one mean free path λ, which isn't calculated. Correlations that make electrons heavier are left out."], "values": {"plasma_frequency_eV": 2.28, "rms_fermi_velocity_1e5_m_per_s": 2.28, "resistivity_times_mean_free_path_1e-16_ohm_m2": 24.2, "lowest_plasma_frequency_eV": 1.64, "highest_plasma_frequency_eV": 2.79, "resistivity_times_mean_free_path_along_best_axis_1e-16_ohm_m2": 17.6, "resistivity_times_mean_free_path_along_worst_axis_1e-16_ohm_m2": 37.5}, "structure": {"cell": {"a": 7.715, "b": 3.974, "c": 8.444, "beta": 119.4}, "sites": [["Ag", "2e", 0, 0.0482, 0.25], ["Ni", "2b", 0.5, 0.5, 0], ["S", "4g", 0.2405, 0.4193, 0.7314], ["S", "4g", 0.3065, 0.171, 0.5518]], "relaxed_in": "r²SCAN", "starting_structure": "a calculated one from the Alexandria database"}, "ground_state": {"method": "r²SCAN", "program": "dft", "energy_above_hull_meV_per_atom": 124, "magnetic_order": "none"}, "notes_on_the_results": {"notes": ["The plasma frequency is 2.79 eV at 6° from [10−1], 2.25 along [101] and 1.64 along b, with a root mean square of 2.28. On their own k-mesh, these sums have 0.71 states per eV and atom at the Fermi level.", "The resistivity times λ is 17.6 × 10⁻¹⁶ Ω m² at 4° from [10−1], 24.5 at 10° from [101] and 37.5 along b, with a harmonic mean of 24.2."]}, "run_times": {"this_property": ["r²SCAN single point with band energies, 5 runs (12 atoms, 200 k-points): from 10 s (bands at 104 k-points) to 20 s (bands at 710 k-points) on 16 vCPUs (AMD EPYC), summing to 77 s.", "BoltzTraP2, band interpolation and Boltzmann transport, 3 runs (12 atoms, 4 bands): from 2 s (104 irreducible k-points) to 4 s (710 irreducible k-points) on 4 vCPUs (Intel Xeon), summing to 8 s.", "Together these used 21 vCPU-minutes."]}}